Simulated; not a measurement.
{"formula": "CsNa2BO3", "space_group": "Pmmn", "property": "spin–orbit splittings at the band edges", "method": {"name": "r²SCAN with spin–orbit coupling", "program": "dft", "known_error": "In our tests on 11 semiconductors with no atom heavier than tellurium, r²SCAN's split-off energies were typically 5% under the measured ones (in Carrier and Wei, arXiv:cond-mat/0403409), while its gaps are usually too narrow, and its spin splittings have had only one test against measurement (Sakano et al., arXiv:1205.3005)."}, "notes": ["The bands, and so the gap, were made self-consistent with spin–orbit coupling, with no atom moved.", "The crystal has an inversion, which with time reversal keeps every level twofold, so no band's spins are split.", "Coordinates of k are in the reciprocal axes of the conventional cell.", "The remaining notes are on the crystal's structure and ground state.", "The gap in r²SCAN is typically 20 to 30% too narrow, by our tests."], "values": {"r²SCAN_gap_without_the_coupling_eV": 4.26, "r²SCAN_gap_with_the_coupling_eV": 4.26, "valence_top_at": "zone-boundary point k = (0, 0, 0.5)", "conduction_bottom_at": "Γ", "valence_spin_splitting_meV": 0, "valence_spin_splitting_coefficient_α_eV_Å": 0, "conduction_spin_splitting_meV": 0, "conduction_spin_splitting_coefficient_α_eV_Å": 0}, "structure": {"origin_choice": 2, "cell": {"a": 5.791, "b": 6.227, "c": 5.576}, "sites": [["Cs", "2a", 0.25, 0.25, 0.13], ["Na", "4e", 0.25, 0.5184, 0.6398], ["B", "2b", 0.25, 0.75, 0.2194], ["O", "2b", 0.25, 0.75, 0.9719], ["O", "4f", 0.544, 0.25, 0.6497]], "relaxed_in": "r²SCAN", "starting_structure": "a measured one from the Crystallography Open Database"}, "ground_state": {"method": "r²SCAN", "program": "dft", "energy_above_hull_meV_per_atom": 0, "magnetic_order": "none"}, "notes_on_the_results": {"notes": ["Without the coupling, neither edge is a threefold level that lies clear of the other bands, so no split-off energy is given."]}, "run_times": {"this_property": ["r²SCAN+SOC single point with band energies (14 atoms, 54 k-points, with a search for the band edges over many further k-points): 10 s on 16 vCPUs (AMD EPYC)."]}}